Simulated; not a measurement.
{"material": "amorphous SiO₂/largely crystalline HfO₂ with an oxide layer of 50% La and 50% W, at 10.9×10¹⁴ cations/cm²", "family": "thinner and thicker dipole layers between amorphous silica and largely crystalline hafnia", "design": {"dopant": "W", "codopant": "La", "share": 50, "cations": 12}, "added_cations_1e14_per_cm2": {"La": 5.44, "W": 5.44}, "method": "Learned potentials made this structure. NEP89 quenched the two films, and PET-MAD relaxed them, and then, with every mass set to 25 u, melted the middle of the stack at 5000 K, held it at 3200 K for 4.5 ps, cooled it to 1400 K in 9 ps and then to 100 K, and relaxed it. r²SCAN at 500 eV (PAW, Γ point, dipole correction) then relaxed it for up to 12 steps, towards 0.12 eV/Å. Atoms tagged 0 stayed where the potentials put them, and those tagged 2 moved as one body. The undoped stacks' and crystalline oxides' values were calculated beforehand in the DFT code, with the same PAW files. A threshold shift is the vacuum step of a blank, which is the same stack with a layer of HfO₂, less this stack's. The blank's layer has as many cations as this one. What HSE06 adds to the blank is taken from a blank with eight. No cell was tested for whether bonds still join the silica to the hafnia.", "check_against_measurements": "At this dose the method failed its check. With La, Al and Y, mean shifts from the blank were 0.37 V off, where predicting no shift gives 0.29, though the three came out in the measured order. From the stack with no layer, which wasn't the check's zero, they were 0.20 V off. The measured values were interpolated or scaled from other doses, and the other elements and quantities are unchecked at this one. Measured with La alone, in other stacks: −55 mV for each 10¹⁴/cm² (Suarez-Segovia et al., IEEE Electron Device Letters), and −0.35 V from a cap of unknown dose (Sato et al., VLSI Symposium 2008). No measured shift was compared for W.", "limits": "There is no silicon channel, gate metal or fixed charge, and the layer was put at the interface by hand. The potentials have no explicit long-range electrostatics. PET-MAD's energies favour large dipoles more than r²SCAN's do, so it probably exaggerates differences between layers. The slab's free faces can set its gap. The melt's height is fixed by an assumed volume for each oxide, which the added thickness mostly repeats.", "note": "This is one small glass. Its step scatters from glass to glass by 0.6 to 1.2 V, depending on the layer, so only the mean of many is a prediction. A state's shares are as the DFT code divides it among the atoms, and another division would give other shares.", "zero_of_the_shifts": "The blank only adds HfO₂ to HfO₂, which should shift nothing, yet its vacuum step lies 0.41 ± 0.05 V from that of the stack with no layer, for an unknown cause. So the zero of these shifts is unsure by about that much, and those from the blank were mostly more negative than the measured ones.", "threshold_shift_of_all_cells_V": {"mean": -0.725, "standard_error": 0.071, "cells": 125, "mean_from_the_stack_with_no_layer": -0.318}, "r2SCAN": {"vacuum_step_hafnia_less_silica_eV": -0.409, "slab_gap_eV": 2.8, "highest_filled_state_shares": {"Si": 0.0, "O": 0.94, "Hf": 0.06, "W": 0.0, "La": 0.0}, "lowest_empty_state_shares": {"Si": 0.0, "O": 0.38, "Hf": 0.04, "W": 0.56, "La": 0.02}, "threshold_shift_V": -0.233, "largest_force_left_eV_per_angstrom": 0.097, "dopants": {"La": {"effective_coordination_number": 6.6, "oxygen_bond_angstrom": 2.457, "share_of_its_oxygens_on_Si": 0.12, "share_of_its_oxygens_on_Hf": 0.42}, "W": {"effective_coordination_number": 4.6, "oxygen_bond_angstrom": 1.844, "share_of_its_oxygens_on_Si": 0.03, "share_of_its_oxygens_on_Hf": 0.38}}, "Si_O_Si_bridges": 46, "oxygens_on_one_Si": 4, "O_O_bonds": 0}, "structure_from_the_learned_potentials": {"cell_angstrom": [10.5, 10.5, 32.0], "elements": "Si Si O O Si O Si O Si Si O O O O O O Si O O Si O O Si O O O O O Si O O O O Si O O Si Si O O Si O Si Si O O Si Si O O O O O O Si O O O O O O O Si O O Si O Si Si O O Si O O O O O O Hf O Hf O O O Hf O O O O O O O Hf O O Hf O O O Hf O Hf Hf Hf Hf O Hf O Hf Hf O Hf O O O O O Hf O O Hf Hf O O Hf Hf O O O O O O O O O Hf Hf O O O Hf O Hf Hf O O O O W La O O La O O O O La O O W W O La W W O O O O O O W O O O La O O O O O La", "tags": "010100001110000111011110010011111110011000011100010101100011100111101110222111122111211111221222111121221221211221212112212121111211122211211112111111111111111111111111111111111111111", "positions_angstrom": [[4.026, 0.804, 6.062], [9.076, 5.394, 13.609], [7.85, 9.579, 5.216], [7.705, 6.615, 10.097], [6.425, 9.243, 5.974], [7.815, 1.216, 8.43], [9.622, 6.257, 5.891], [5.628, 2.714, 8.709], [4.833, 7.998, 10.649], [2.62, 2.592, 10.537], [1.535, 5.581, 11.589], [0.784, 2.546, 5.371], [5.471, 4.987, 5.422], [0.204, 5.222, 5.191], [9.85, 6.064, 7.51], [3.52, 7.054, 10.799], [6.834, 1.971, 9.494], [1.851, 9.942, 9.474], [6.724, 6.075, 7.483], [6.466, 6.388, 9.044], [10.374, 4.586, 9.769], [3.557, 3.845, 10.125], [0.447, 4.394, 11.302], [9.876, 7.841, 5.544], [8.093, 5.905, 5.382], [4.389, 9.528, 10.747], [2.8, 4.302, 5.31], [1.184, 4.244, 7.384], [7.497, 7.105, 11.658], [7.777, 2.736, 10.618], [1.617, 6.295, 8.993], [2.13, 2.007, 9.123], [8.558, 4.407, 14.829], [4.712, 4.02, 9.004], [5.683, 5.117, 9.647], [3.598, 0.368, 7.595], [8.024, 10.09, 8.339], [1.988, 6.704, 10.516], [7.775, 5.971, 12.784], [4.524, 2.376, 5.906], [1.084, 0.961, 5.674], [5.212, 10.276, 5.59], [9.383, 9.387, 5.786], [8.777, 9.771, 11.337], [9.888, 4.499, 12.503], [3.467, 1.508, 11.332], [1.238, 4.073, 5.772], [2.177, 0.593, 8.384], [4.113, 4.438, 7.563], [6.136, 1.059, 10.677], [6.049, 7.687, 5.575], [5.95, 7.611, 11.78], [2.629, 0.649, 5.194], [8.202, 9.558, 9.835], [7.159, 1.722, 11.823], [6.734, 9.429, 7.576], [9.28, 9.691, 7.391], [1.032, 0.646, 7.262], [6.659, 2.482, 13.105], [1.309, 3.027, 11.383], [1.05, 7.947, 10.985], [10.432, 10.447, 5.093], [4.257, 4.004, 6.005], [8.132, 0.465, 12.198], [5.732, 7.28, 16.147], [1.272, 9.545, 10.927], [10.34, 10.179, 11.253], [0.467, 5.274, 8.404], [3.812, 0.035, 11.897], [8.526, 8.323, 12.022], [2.286, 9.876, 12.157], [6.55, 6.152, 5.889], [5.383, 9.739, 26.095], [7.849, 8.32, 24.753], [2.833, 9.863, 26.209], [3.718, 2.84, 22.5], [3.522, 8.252, 17.047], [0.185, 1.138, 24.294], [2.521, 10.076, 20.687], [10.356, 9.89, 26.252], [9.685, 1.316, 25.899], [1.256, 1.058, 16.836], [0.093, 8.137, 24.143], [9.395, 9.189, 20.272], [9.452, 4.653, 25.766], [9.558, 5.576, 17.189], [6.978, 8.385, 20.894], [1.021, 3.229, 22.519], [9.307, 6.79, 21.697], [10.471, 4.942, 24.061], [2.944, 6.52, 26.136], [7.873, 4.468, 24.582], [5.073, 1.292, 22.099], [0.448, 2.979, 26.045], [8.318, 6.346, 26.226], [6.604, 9.924, 24.526], [6.266, 2.952, 21.916], [1.31, 1.249, 20.426], [5.265, 4.918, 24.092], [2.282, 2.899, 21.013], [5.412, 1.264, 24.29], [5.188, 8.37, 21.911], [4.088, 8.202, 25.647], [1.778, 2.975, 24.52], [4.538, 4.409, 18.621], [2.601, 8.229, 24.233], [1.489, 9.926, 24.602], [4.091, 6.668, 21.777], [4.14, 1.016, 25.899], [0.104, 8.334, 21.971], [6.621, 6.196, 22.383], [9.51, 7.995, 25.804], [0.258, 6.406, 26.108], [6.499, 10.173, 22.571], [2.678, 4.767, 24.292], [4.447, 9.03, 19.789], [5.665, 1.706, 26.907], [5.152, 4.614, 22.048], [7.096, 6.97, 18.643], [8.535, 2.926, 26.608], [6.814, 6.294, 24.709], [10.373, 4.938, 21.967], [7.924, 0.836, 25.178], [8.952, 9.666, 22.69], [4.207, 4.903, 25.801], [5.237, 0.586, 18.687], [6.092, 4.935, 20.071], [1.275, 6.481, 22.398], [4.935, 5.138, 14.066], [3.364, 2.98, 25.97], [3.669, 4.376, 20.531], [5.368, 8.179, 23.952], [9.851, 6.633, 14.316], [5.436, 6.732, 26.083], [2.618, 1.111, 24.378], [1.571, 6.43, 24.538], [5.262, 7.808, 18.261], [1.633, 8.121, 20.526], [5.896, 4.259, 26.587], [5.385, 2.616, 18.583], [2.548, 6.329, 20.558], [8.766, 4.586, 20.77], [7.614, 6.339, 20.598], [6.725, 2.773, 25.668], [9.013, 9.664, 17.263], [0.626, 3.607, 15.901], [0.832, 8.465, 16.448], [6.118, 1.158, 16.056], [2.015, 2.674, 16.569], [7.517, 2.904, 19.744], [1.212, 4.745, 20.44], [3.928, 7.69, 14.192], [6.098, 3.305, 15.067], [5.482, 7.67, 9.203], [9.789, 2.984, 18.161], [3.823, 6.393, 18.934], [2.538, 5.964, 15.46], [8.379, 7.623, 16.468], [4.729, 0.102, 13.168], [3.981, 9.934, 22.195], [9.218, 3.925, 16.719], [8.049, 10.082, 21.218], [2.666, 3.419, 18.099], [1.498, 7.752, 14.249], [7.8, 0.424, 16.463], [2.247, 9.542, 16.932], [1.354, 9.866, 22.423], [3.722, 0.338, 17.38], [3.835, 1.256, 20.361], [8.841, 1.169, 20.82], [1.694, 9.815, 18.714], [7.591, 1.039, 18.234], [4.307, 6.237, 15.277], [4.794, 4.939, 16.714], [2.512, 9.878, 15.142], [6.379, 0.621, 20.469], [10.206, 0.597, 18.813], [7.493, 9.528, 15.248], [7.486, 3.827, 17.152], [3.298, 2.632, 15.41], [6.099, 9.519, 17.653], [8.822, 1.74, 15.851], [5.005, 9.675, 15.155]]}, "structure_after_r2SCAN": {"cell_angstrom": [10.5, 10.5, 32.0], "elements": "Si Si O O Si O Si O Si Si O O O O O O Si O O Si O O Si O O O O O Si O O O O Si O O Si Si O O Si O Si Si O O Si Si O O O O O O Si O O O O O O O Si O O Si O Si Si O O Si O O O O O O Hf O Hf O O O Hf O O O O O O O Hf O O Hf O O O Hf O Hf Hf Hf Hf O Hf O Hf Hf O Hf O O O O O Hf O O Hf Hf O O Hf Hf O O O O O O O O O Hf Hf O O O Hf O Hf Hf O O O O W La O O La O O O O La O O W W O La W W O O O O O O W O O O La O O O O O La", "tags": "010100001110000111011110010011111110011000011100010101100011100111101110222111122111211111221222111121221221211221212112212121111211122211211112111111111111111111111111111111111111111", "positions_angstrom": [[4.026, 0.804, 6.062], [8.846, 5.1, 13.492], [7.85, 9.579, 5.216], [7.706, 6.62, 10.035], [6.425, 9.243, 5.974], [7.815, 1.216, 8.43], [9.622, 6.257, 5.891], [5.628, 2.714, 8.709], [4.81, 7.982, 10.649], [2.674, 2.603, 10.552], [1.435, 5.59, 11.598], [0.784, 2.546, 5.371], [5.471, 4.987, 5.422], [0.204, 5.222, 5.191], [9.85, 6.064, 7.51], [3.541, 6.967, 10.773], [6.822, 1.947, 9.484], [1.833, 9.888, 9.412], [6.724, 6.075, 7.483], [6.442, 6.403, 9.026], [10.39, 4.524, 9.739], [3.527, 3.89, 10.084], [0.426, 4.322, 11.274], [9.876, 7.841, 5.544], [8.093, 5.905, 5.382], [4.319, 9.492, 10.808], [2.8, 4.302, 5.31], [1.184, 4.244, 7.384], [7.474, 7.034, 11.607], [7.756, 2.673, 10.632], [1.57, 6.326, 9.017], [2.138, 1.972, 9.173], [8.323, 4.076, 14.646], [4.719, 4.029, 9.0], [5.679, 5.129, 9.643], [3.598, 0.368, 7.595], [8.024, 10.09, 8.339], [1.991, 6.698, 10.533], [7.645, 5.787, 12.617], [4.524, 2.376, 5.906], [1.084, 0.961, 5.674], [5.212, 10.276, 5.59], [9.383, 9.387, 5.786], [8.755, 9.672, 11.305], [9.813, 4.337, 12.419], [3.642, 1.602, 11.317], [1.238, 4.073, 5.772], [2.177, 0.593, 8.384], [4.113, 4.438, 7.563], [6.158, 0.938, 10.596], [6.049, 7.687, 5.575], [5.955, 7.614, 11.753], [2.629, 0.649, 5.194], [8.157, 9.494, 9.812], [7.141, 1.597, 11.78], [6.734, 9.429, 7.576], [9.28, 9.691, 7.391], [1.032, 0.646, 7.262], [6.556, 2.329, 13.023], [1.364, 3.016, 11.406], [1.166, 7.978, 11.105], [10.432, 10.447, 5.093], [4.257, 4.004, 6.005], [8.103, 0.345, 12.185], [5.406, 6.774, 15.932], [1.271, 9.59, 10.898], [10.292, 10.122, 11.152], [0.467, 5.274, 8.404], [3.792, 0.096, 11.904], [8.557, 8.207, 11.99], [2.212, 10.142, 12.073], [6.55, 6.152, 5.889], [4.884, 9.134, 25.756], [7.35, 7.715, 24.413], [2.334, 9.258, 25.869], [3.264, 2.227, 22.151], [3.21, 7.781, 16.797], [-0.321, 0.547, 23.95], [2.1, 9.453, 20.414], [9.857, 9.285, 25.912], [9.186, 0.711, 25.559], [0.858, 0.459, 16.476], [-0.409, 7.518, 23.802], [8.905, 8.602, 19.875], [8.953, 4.048, 25.426], [9.348, 5.076, 17.061], [6.482, 7.782, 20.525], [0.571, 2.651, 22.17], [8.85, 6.202, 21.385], [9.978, 4.343, 23.716], [2.445, 5.915, 25.797], [7.374, 3.863, 24.242], [4.648, 0.713, 21.745], [-0.051, 2.374, 25.706], [7.819, 5.741, 25.887], [6.105, 9.319, 24.186], [5.817, 2.38, 21.564], [0.932, 0.645, 20.192], [4.778, 4.301, 23.755], [1.855, 2.337, 20.686], [4.914, 0.659, 23.95], [4.717, 7.788, 21.567], [3.589, 7.597, 25.307], [1.279, 2.37, 24.18], [4.12, 3.875, 18.311], [2.102, 7.624, 23.893], [0.99, 9.321, 24.263], [3.626, 6.063, 21.464], [3.641, 0.411, 25.56], [-0.368, 7.731, 21.639], [6.172, 5.61, 22.072], [9.011, 7.39, 25.464], [-0.241, 5.8, 25.768], [6.046, 9.586, 22.21], [2.179, 4.162, 23.952], [3.939, 8.318, 19.609], [5.166, 1.101, 26.568], [4.71, 4.055, 21.715], [6.785, 6.403, 18.32], [8.036, 2.32, 26.268], [6.315, 5.689, 24.369], [9.954, 4.359, 21.627], [7.424, 0.231, 24.838], [8.476, 9.016, 22.331], [3.708, 4.298, 25.461], [4.772, 0.144, 18.321], [5.664, 4.397, 19.741], [0.819, 5.9, 22.052], [4.779, 4.663, 13.79], [2.865, 2.375, 25.63], [3.248, 3.809, 20.205], [4.863, 7.593, 23.619], [9.562, 6.328, 14.266], [4.937, 6.127, 25.744], [2.119, 0.506, 24.038], [1.072, 5.825, 24.199], [4.927, 7.261, 18.04], [1.147, 7.54, 20.177], [5.397, 3.654, 26.248], [5.075, 2.12, 18.195], [2.115, 5.774, 20.198], [8.359, 4.021, 20.423], [7.192, 5.76, 20.28], [6.226, 2.168, 25.328], [8.823, 9.216, 16.884], [0.317, 3.08, 15.559], [0.516, 7.838, 16.214], [5.787, 0.601, 16.017], [1.657, 2.077, 16.238], [7.131, 2.339, 19.464], [0.796, 4.176, 20.096], [3.718, 7.207, 13.881], [5.678, 2.725, 14.98], [5.451, 7.682, 9.19], [9.598, 2.446, 17.845], [3.413, 5.82, 18.59], [2.3, 5.451, 15.108], [8.164, 7.121, 16.282], [4.63, 0.077, 13.235], [3.528, 9.394, 21.907], [8.981, 3.467, 16.481], [7.604, 9.494, 20.852], [2.297, 2.816, 17.779], [1.245, 7.208, 13.95], [7.547, -0.055, 16.171], [1.859, 8.982, 16.636], [0.882, 9.24, 22.108], [3.326, -0.131, 16.998], [3.45, 0.662, 19.964], [8.429, 0.582, 20.581], [1.363, 9.287, 18.41], [7.489, 0.527, 17.942], [4.075, 5.749, 14.966], [4.468, 4.417, 16.42], [2.154, 9.26, 14.824], [5.977, 0.044, 20.086], [9.86, 0.093, 18.56], [7.136, 9.024, 15.029], [7.252, 3.332, 16.917], [2.961, 2.094, 15.102], [5.704, 8.994, 17.524], [8.434, 1.278, 15.43], [4.688, 9.16, 14.998]]}, "run_times": ["melt and quench of 2 cells with the learned potential PET-MAD, 64 runs (183 atoms): 2,870 to 6,989 s each on 4 vCPUs (AMD EPYC, Intel Xeon).", "r²SCAN relaxation, 127 runs (183 atoms): 169 to 1,057 s each on 16 vCPUs (AMD EPYC, Intel Xeon).", "HSE06 single point, 3 runs (183 atoms): 567 to 1,254 s each on 16 vCPUs (AMD EPYC, Intel Xeon)."]}